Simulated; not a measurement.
{"formula": "K4CdV5O15Cl", "space_group": "P4", "property": "refractive index and optical absorption", "method": {"name": "r²SCAN by independent particles, moved to HSE06's gap, without excitons, local fields, phonons or spin–orbit coupling", "program": "dft", "known_error": "In our tests on 54 crystals with direct gaps over 1.2 eV, it missed the refractive index measured below the gap by 3% on average, while Abbe numbers were about a quarter too high, and absorption near the edge was often only half the measured."}, "notes": ["The onsets share the error of HSE06's gap. In our tests on 25 oxides of early transition metals to which it gave 2 to 4 eV, HSE06 missed the measured gap, mostly an edge of absorption, by 0.4 eV on average, and was usually too wide.", "The remaining notes are on the crystal's structure and ground state.", "In our tests on thirteen oxides of pentavalent V, the gap in r²SCAN was from 13% narrower than the measured one to 30% wider, and more often wider."], "values": {"refractive_index_at_long_wavelengths": 1.87, "electronic_permittivity": 3.51, "refractive_index_at_589_nm": 1.93, "birefringence_at_long_wavelengths": 0.019, "birefringence_at_589_nm": 0.001, "abbe_number": 20, "onset_of_direct_absorption_at_1_per_μm_eV": 3.62, "onset_above_band_gap_eV": 0.08, "onset_of_direct_absorption_at_10_per_μm_eV": 4.05, "direct_absorption_at_589_nm_per_μm": 0, "efficiency_of_an_ideal_solar_cell_0.5_μm_thick_by_direct_absorption_percent": 0.8}, "structure": {"cell": {"a": 9.086, "c": 5.341}, "sites": [["K", "4d", 0.1647, 0.3258, 0], ["Cd", "1a", 0, 0, 0.4142], ["V", "1b", 0.5, 0.5, 0.4506], ["V", "4d", 0.1441, 0.6158, 0.4774], ["O", "1b", 0.5, 0.5, 0.7472], ["O", "2c", 0, 0.5, 0.3564], ["O", "4d", 0.1239, 0.7879, 0.3736], ["O", "4d", 0.1435, 0.6124, 0.7836], ["O", "4d", 0.3074, 0.543, 0.3558], ["Cl", "1a", 0, 0, 0.899]], "relaxed_in": "r²SCAN", "starting_structure": "a measured one from the Crystallography Open Database"}, "ground_state": {"method": "r²SCAN", "program": "dft", "energy_above_hull_meV_per_atom": 0, "magnetic_order": "none"}, "notes_on_the_results": {"notes": ["Every transition is moved up by 1.12 eV, which makes the least direct gap 3.58 eV, as in HSE06. The band gap in HSE06 is 3.54 eV, and without phonons nothing is absorbed between the two.", "The transition across r²SCAN's least direct gap, at Z, is forbidden or nearly so: its Kane energy 2|p|²/m is under 0.01 eV. The first transition at that point whose mean Kane energy is 1 eV or more lies 1.98 eV higher.", "Some polarisation reaches 1 per μm at 3.61 eV, and at 4.60 eV all of them do, a spread of 0.99 eV. By axis, it is first reached at 3.61 eV across c and 4.60 eV along c.", "Up to 11 eV, the mean ε₂, smoothed, has peaks of 1.8 at 4.1 eV, 4.0 at 6.1 eV, 3.7 at 7.4 eV and 4.6 at 8.7 eV."]}, "run_times": {"this_property": ["HSE06 single point with band energies (26 atoms, 45 k-points, bands at 7 k-points): 70 s on 16 vCPUs (AMD EPYC).", "r²SCAN single point with independent-particle optics, 2 runs (26 atoms, 54 k-points): 76 s (1 k-point for the optics, 65 empty bands) and 13 min (114 empty bands) on 4 vCPUs (AMD EPYC).", "Together these used 77 vCPU-minutes."]}}